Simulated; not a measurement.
{"formula": "YbAs", "space_group": "Fm-3m", "property": "the band gap in LAK, TASK, mTASK or HLE17, semilocal stand-ins for a hybrid", "method": {"name": "a meta-GGA made for gaps, starting from the crystal as relaxed in r²SCAN", "program": "VASP 6.6.1", "settings": {"functional": "HLE17"}, "in_general": "Each meta-GGA is self-consistent on the ground state's structure and magnetic order, without spin–orbit coupling. Against measured gaps, our mean signed errors for s–p semiconductors and for insulators over 4.5 eV were: TASK +0.1 and −0.5 eV, mTASK +0.4 and +0.5, LAK −0.2 and −2.4, HLE17 −0.3 and −1.7, and r²SCAN −0.6 and −2.5. All were low for oxides with empty d shells, and TASK averaged −0.7 in oxides and fluorides. VASP gives the levels, and our own scripts find the band edges. Any check in GPAW calls Libxc through a wrapper of our own for LAK and HLE17, and makes some of its PAW files afresh."}, "structure": {"cell": {"a": 5.777}, "sites": [["Yb", "4a", 0, 0, 0], ["As", "4b", 0.5, 0.5, 0.5]], "relaxed_in": "r²SCAN", "starting_structure": "a measured one from the Crystallography Open Database"}, "values": {"band_gap_in_HLE17_in_eV": null, "excess_of_the_least_direct_gap_over_the_band_gap_in_HLE17_in_eV": null}, "notes_on_the_results": {"notes": ["Band gap in HLE17, by VASP, on the structure and in the magnetic order that r²SCAN gave: not settled, since a moment turned over or died, so that the magnetic order is no longer the ground state's. The state that it went to has no gap, which isn't counted.", "Moments within atomic spheres in HLE17: Yb 0.00 μB (r²SCAN has 0.47)."]}, "run_times": {"this_calculation": ["VASP, HLE17 ground state and band-edge search, including its r²SCAN start (4 atoms, 216 k-points, spin-polarised): 7.4 min on 16 vCPUs (AMD EPYC)."]}}